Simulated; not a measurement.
{"formula": "La2PtGe6", "space_group": "C2/m", "property": "electric field gradients and quadrupole couplings", "method": {"name": "r²SCAN", "program": "dft", "known_error": "These runs use's own PAW data, which differ from the ground state's."}, "notes": ["The gradients are for atoms at rest. Vzz is the tensor's principal value of largest size. A coupling is the size of eQVzz/h, for the isotope's tabulated quadrupole moment Q (Stone, IAEA, INDC(NDS)-0833, 2021). A site's number counts its element's sites in the structure's order.", "Spin–orbit coupling is left out, which can move the gradients at and beside Pt. In our tests it moved some heavy elements' by next to nothing, and Bi's in Bi₂Se₃ by over half.", "We haven't compared a gradient at Pt with measurement, so the known error doesn't cover it."], "structure": {"cell": {"a": 8.227, "b": 8.404, "c": 11.469, "beta": 100.38}, "sites": [["La", "8j", 0.0836, 0.2498, 0.3346], ["Pt", "4i", 0.1976, 0, 0.7916], ["Ge", "4i", 0.0559, 0, 0.1085], ["Ge", "4i", 0.1426, 0, 0.5627], ["Ge", "4i", 0.36, 0, 0.4319], ["Ge", "4i", 0.5014, 0, 0.8914], ["Ge", "8j", 0.2228, 0.2774, 0.8914]], "relaxed_in": "r²SCAN", "starting_structure": "a guess, made by putting other elements into another crystal's structure, and relaxing or resizing it with learned potentials"}, "values": {"sites": {"La": {"Vzz_1e21_V_per_m2": -7.2, "asymmetry": 0.48, "isotope": "139La", "quadrupole_coupling_size_MHz": 35.9, "highest_NQR_line_MHz": 7.5}, "Pt": {"Vzz_1e21_V_per_m2": -9.09, "asymmetry": 0.29, "Vzz_axis": "towards a neighbouring Ge"}, "Ge1": {"Vzz_1e21_V_per_m2": -6.55, "asymmetry": 0.63, "isotope": "73Ge", "quadrupole_coupling_size_MHz": 31.0, "highest_NQR_line_MHz": 5.0}, "Ge2": {"Vzz_1e21_V_per_m2": -8.25, "asymmetry": 0.71, "isotope": "73Ge", "quadrupole_coupling_size_MHz": 39.1, "highest_NQR_line_MHz": 6.25}, "Ge3": {"Vzz_1e21_V_per_m2": -9.37, "asymmetry": 0.42, "isotope": "73Ge", "quadrupole_coupling_size_MHz": 44.4, "highest_NQR_line_MHz": 7.29}, "Ge4": {"Vzz_1e21_V_per_m2": -6.52, "asymmetry": 0.7, "isotope": "73Ge", "quadrupole_coupling_size_MHz": 30.9, "highest_NQR_line_MHz": 4.93}, "Ge5": {"Vzz_1e21_V_per_m2": -6.34, "asymmetry": 0.35, "isotope": "73Ge", "quadrupole_coupling_size_MHz": 30.0, "highest_NQR_line_MHz": 4.96}}}, "ground_state": {"method": "r²SCAN", "program": "dft", "energy_above_hull_meV_per_atom": 7, "magnetic_order": "none"}, "notes_on_the_results": {"notes": ["By Löwdin's projections in the DFT code, Pt's d orbitals hold 8.94 electrons, and dxy + dx²−y² − (dxz + dyz)/2 − dz² is −0.21, with z along the axis of Vzz. These counts move charge from anions to cations, so they compare only between sites with like neighbours, and to about 0.03 electron. A positive imbalance makes Vzz more positive, but uneven p orbitals, which aren't counted, often outweigh it.", "The gradient at Pt is what is left of large parts that cancel.", "At La, Ge1, Ge2, Ge3, Ge4 and Ge5, a coarser mesh of k-points may change the gradient by up to a quarter, or by 0.04 × 10²¹ V/m² where it is small."]}, "run_times": {"this_property": ["r²SCAN single point with electric field gradients (18 atoms, 540 k-points): 64 s on 16 vCPUs (Intel Xeon).", "r²SCAN single point with electric field gradients on a coarser k-mesh as a check (18 atoms, 240 k-points): 1.8 min on 4 vCPUs (Intel Xeon).", "r²SCAN single point (18 atoms, 240 k-points): 70 s on 16 vCPUs (AMD EPYC).", "Together these used 43 vCPU-minutes."]}}